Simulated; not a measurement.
{"formula": "BiScS2", "space_group": "R-3m", "property": "band gap", "method": {"name": "HSE06, without phonons or spin–orbit coupling, but for the values that name the coupling", "program": "dft", "known_error": "In our tests HSE06 closed several narrow gaps, of up to 0.3 eV, and an optical one of 0.75 eV. A zero can also be false where the real crystal has a lower symmetry."}, "notes": ["The calculation keeps the crystal's symmetry, so it could miss a gap that needs orbitals or charges to order, or atoms to pair."], "values": {"band_gap_eV": 0.0, "band_gap_with_spin_orbit_eV": 0.0}, "structure": {"cell": {"a": 3.682, "c": 25.255}, "sites": [["Bi", "3a", 0, 0, 0], ["Sc", "3b", 0, 0, 0.5], ["S", "6c", 0, 0, 0.1101]], "relaxed_in": "r²SCAN", "starting_structure": "a calculated one from the Alexandria database"}, "ground_state": {"method": "r²SCAN", "program": "dft", "energy_above_hull_meV_per_atom": 50, "band_gap_eV": 0.0, "band_gap_with_spin_orbit_eV": 0.0, "magnetic_order": "none"}, "notes_on_the_results": {"notes": ["When HSE06 is made self-consistent with spin–orbit coupling, there is still no gap."]}, "run_times": {"this_property": ["HSE06 single point with band energies (4 atoms, 200 k-points, bands at 3 k-points): 37 s on 16 vCPUs (AMD EPYC).", "r²SCAN+SOC single point with band energies (4 atoms, 338 k-points, with a search for the band edges over many further k-points): 6 s on 16 vCPUs (AMD EPYC).", "HSE06+SOC single point with band energies (4 atoms, 200 k-points, bands at 2 k-points): 82 s on 16 vCPUs (AMD EPYC).", "Together these used 33 vCPU-minutes."]}}